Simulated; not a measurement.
{"formula": "NaIBr4", "space_group": "C2/c", "property": "electric field gradients and quadrupole couplings", "method": {"name": "r²SCAN+rVV10", "program": "dft", "known_error": "In our tests on 74 crystals, 83 quadrupole couplings of various elements lay typically 10% from the measured ones, and within 25% four times in five, though small ones can be far off."}, "notes": ["The gradients are for atoms at rest. Vzz is the tensor's principal value of largest size. A coupling is the size of eQVzz/h, for the isotope's tabulated quadrupole moment Q (Stone, IAEA, INDC(NDS)-0833, 2021). A site's number counts its element's sites in the structure's order.", "Spin–orbit coupling is left out, which can move the gradients at and beside I. In our tests it moved some heavy elements' by next to nothing, and Bi's in Bi₂Se₃ by over half.", "The remaining notes are on the crystal's structure and ground state.", "The gap of a halide in r²SCAN+rVV10 is typically 25 to 35% too narrow, by our tests.", "With spin–orbit coupling a gap in r²SCAN+rVV10 is usually too narrow, so it needn't be nearer the real one than the gap without."], "caution": "The crystal's structure or ground state is in some doubt; see the notes after the results.", "values": {"sites": {"Na": {"Vzz_1e21_V_per_m2": -0.28, "asymmetry": 0.75, "isotope": "23Na", "quadrupole_coupling_size_MHz": 0.705, "highest_NQR_line_MHz": 0.384}, "I": {"Vzz_1e21_V_per_m2": -159, "asymmetry": 0.01, "isotope": "127I", "quadrupole_coupling_size_MHz": 2642, "highest_NQR_line_MHz": 793}, "Br1": {"Vzz_1e21_V_per_m2": 43.4, "asymmetry": 0.06, "Vzz_axis": "towards a neighbouring I", "isotope": "79Br", "quadrupole_coupling_size_MHz": 324, "highest_NQR_line_MHz": 162}, "Br2": {"Vzz_1e21_V_per_m2": 59.1, "asymmetry": 0.19, "Vzz_axis": "towards a neighbouring I", "isotope": "79Br", "quadrupole_coupling_size_MHz": 441, "highest_NQR_line_MHz": 222}}}, "structure": {"cell": {"a": 8.027, "b": 14.82, "c": 7.883, "beta": 118.96}, "sites": [["Na", "4e", 0, 0.0607, 0.25], ["I", "4e", 0, 0.5654, 0.25], ["Br", "8f", 0.2383, 0.0685, 0.6841], ["Br", "8f", 0.2499, 0.1915, 0.2119]], "relaxed_in": "r²SCAN+rVV10", "starting_structure": "a calculated one from the Open Quantum Materials Database"}, "ground_state": {"method": "r²SCAN+rVV10", "program": "dft", "energy_above_hull_meV_per_atom": 20, "magnetic_order": "none"}, "notes_on_the_results": {"notes": ["By Löwdin's projections, Br1's p orbital along the axis of Vzz holds 1.53 electrons, and the two across it 1.95 each on average; Br2's p orbital along the axis of Vzz holds 1.41 electrons, and the two across it 1.95 each on average. These counts move charge from anions to cations, so they compare only between sites with like neighbours, and to about 0.03 electron. In our tests such counts followed large changes of a gradient, but not always those of about 10%.", "The remaining notes are on the crystal's structure and ground state.", "The crystal's relaxation moved far from the starting structure."]}, "run_times": {"this_property": ["r²SCAN+rVV10 single point with electric field gradients (12 atoms, 108 k-points): 12 s on 16 vCPUs (Intel Xeon).", "r²SCAN+rVV10 single point (12 atoms, 108 k-points): 11 s on 16 vCPUs (AMD EPYC).", "Together these used 6.1 vCPU-minutes."]}}